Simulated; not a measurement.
{"formula": "Cr2AlC", "space_group": "P6_3/mmc", "property": "dilute substitutional solute", "of": {"solute": "Mo"}, "method": {"name": "r²SCAN supercell, relaxed in a fixed cell and corrected for its strain", "program": "dft", "known_error": "In pure non-magnetic metals, plain r²SCAN missed 22 measured heats of solution by 0.13 eV on average and up to 0.5, 32 changes of volume by 0.6 Å³ and up to 3.8, with transition metals' the worst, and 18 bindings with a vacancy by 0.07 eV and up to 0.2, and all three heats at saturation were 0.3 to 0.7 eV too high; no compound was checked; no magnet was checked in this functional."}, "notes": ["Those differ slightly, which adds to the error of any difference between the runs, and can by itself fail a check.", "One atom of Mo took the place of one of Cr or Al or C in an antiferromagnetic supercell of 96 atoms that repeats every 9.9 Å, and the atoms were relaxed in the fixed cell. Each of three unlike sites was calculated.", "No site between the atoms was calculated. Each relaxation kept its starting symmetry, so a lower form with less would have been missed. Zero-point motion and the entropy of vibrations are left out.", "The remaining notes are on the crystal's structure and ground state.", "r²SCAN can give a metal moments that are too large, or that the real one lacks, and can choose the wrong order."], "caution": "The crystal's structure or ground state is in some doubt; see the notes after the results.", "values": {"replaces": "Cr", "heat_of_solution_from_its_element_eV": -0.03, "chemical_potential_of_the_replaced_atom_for_that_heat_from_its_element_eV": -0.06, "heat_of_solution_at_saturation_eV": 0.29, "change_of_volume_Å3_per_solute_atom": 4.8, "solute_moment_μB": 0.1}, "structure": {"cell": {"a": 2.852, "c": 12.795}, "sites": [["Cr", "4f", "1/3", "2/3", 0.5857], ["Al", "2c", "1/3", "2/3", 0.25], ["C", "2a", 0, 0, 0]], "relaxed_in": "r²SCAN", "starting_structure": "a calculated one from the Materials Project"}, "ground_state": {"method": "r²SCAN", "program": "dft", "energy_above_hull_meV_per_atom": 0, "magnetic_order": "antiferromagnetic"}, "notes_on_the_results": {"notes": ["Its heat of solution on Cr is −0.03 eV, counted from bcc Mo (space group Im-3m). That is for the growth of the host that favours the solute most, with a chemical potential, counted from the element at 0 K, of −0.06 eV for Cr, in equilibrium with elemental C and solid CrAl (structure by analogy). It would be 0.94 eV on Al and 7.82 eV on C, in the growth that favours each. So those differences aren't site preferences. In a growth in which the host is poorest in Cr, the Mo prefers the site of Cr to that of Al by 1.08 eV. In a growth in which the host is poorest in Al, the Mo prefers the site of Cr to that of Al by 0.90 eV. In a growth in which the host is poorest in C, the Mo prefers the site of Cr to that of Al by 0.96 eV. At saturation the heat on Cr is 0.29 eV, with chemical potentials, counted from the elements at 0 K, of −0.25 eV for Mo and 0.00 eV for Cr, in equilibrium with solid CrAl (structure by analogy) and solid MoC from the Materials Project. That heat depends on how stable solid CrAl really is, for which only a predicted structure was used. The higher that is, the less dissolves.", "Relaxing moves the nearest atoms: 3 C by 0.05 Å outwards on average. By the cell's stress and the host's bulk modulus, each atom of Mo would swell the crystal by 4.8 Å³, or 42% of a mean atom's volume. The Mo has a moment of 0.15 μB. A real solute's may fluctuate or be screened, which this calculation can't show, and its size and heat depend on it. The cell has a net moment of 0.72 μB, against the solute's.", "The remaining notes are on the crystal's structure and ground state.", "In its magnetic order, a distortion strains the crystal by up to 0.2% and shifts atoms by up to 0.04 Å, which is averaged out in the structure that is given."]}, "run_times": {"this_property": ["Choice of a supercell: 2 s on 16 vCPUs (Intel Xeon).", "r²SCAN single point, 9 runs (spin-polarised): from 21 s (16 atoms, 864 k-points) to 8.8 min (96 atoms, 144 k-points) on 16 vCPUs (AMD EPYC), summing to 25 min.", "r²SCAN single point (96 atoms, 144 k-points, spin-polarised): 6.9 min on 32 vCPUs (AMD EPYC).", "r²SCAN relaxation in a fixed cell, 6 runs (96 atoms, 16 k-points, spin-polarised): from 2.4 min (6 steps) to 3.9 min (5 steps) on 16 vCPUs (AMD EPYC), summing to 20 min.", "r²SCAN single point, 2 runs (96 atoms, 16 k-points, spin-polarised): 4.8 to 10 min each on 16 vCPUs (AMD EPYC).", "Together these used 20 vCPU-hours.", "Its runs, timed or not, include those on the perfect crystal, but not any shared ones behind its elements' energies and its competing phases."]}}